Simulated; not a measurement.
{"formula": "SrPdS2", "space_group": "Cmcm", "property": "electric field gradients and quadrupole couplings", "method": {"name": "r²SCAN", "program": "dft", "known_error": "In our tests on 74 crystals, 83 quadrupole couplings of various elements lay typically 10% from the measured ones, and within 25% four times in five, though small ones can be far off."}, "notes": ["The gradients are for atoms at rest. Vzz is the tensor's principal value of largest size. A coupling is the size of eQVzz/h, for the isotope's tabulated quadrupole moment Q (Stone, IAEA, INDC(NDS)-0833, 2021)."], "caution": "Some of these results are doubtful; see the notes after them.", "structure": {"cell": {"a": 6.716, "b": 9.944, "c": 5.629}, "sites": [["Sr", "4c", 0, 0.3515, 0.25], ["Pd", "4a", 0, 0, 0], ["S", "8g", 0.2417, 0.1008, 0.25]], "relaxed_in": "r²SCAN", "starting_structure": "a calculated one from the Open Quantum Materials Database"}, "values": {"sites": {"Sr": {"Vzz_1e21_V_per_m2": -7.56, "asymmetry": 0.98, "isotope": "87Sr", "quadrupole_coupling_size_MHz": 55.7, "highest_NQR_line_MHz": 8.52}, "Pd": {"Vzz_1e21_V_per_m2": null}, "S": {"Vzz_1e21_V_per_m2": -12.2, "asymmetry": 0.17, "Vzz_axis": "at 87° to its shortest bond (to Pd)", "isotope": "33S", "quadrupole_coupling_size_MHz": 20.4, "highest_NQR_line_MHz": 10.3}}}, "ground_state": {"method": "r²SCAN", "program": "dft", "energy_above_hull_meV_per_atom": 91, "magnetic_order": "none"}, "notes_on_the_results": {"notes": ["In 10²¹ V/m², Vzz comes out as −9.61 (asymmetry 0.36) at Pd. That isn't given as a value, since it's what is left of large parts that cancel, on which our codes have disagreed.", "By Löwdin's projections, S's p orbital along the axis of Vzz holds 1.73 electrons, and the two across it 1.47 each on average. These counts move charge from anions to cations, so they compare only between sites with like neighbours, and to about 0.03 electron. In our tests such counts followed large changes of a gradient, but not always those of about 10%.", "Where the asymmetry is near 1, Vzz's sign and axis say little.", "The remaining notes are on the crystal's structure and ground state.", "At its size, the gap in r²SCAN is typically 20 to 40% too narrow, by our tests, and can be under half the real one."]}, "run_times": {"this_property": ["r²SCAN single point with electric field gradients (8 atoms, 192 k-points): 13 s on 4 vCPUs (AMD EPYC).", "r²SCAN single point (8 atoms, 192 k-points): 14 s on 4 vCPUs (AMD EPYC).", "Together these used 1.8 vCPU-minutes."]}}